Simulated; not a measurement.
{"formula": "CaSn4Se6", "space_group": "P1", "property": "effective masses", "method": {"name": "r²SCAN+rVV10 without spin–orbit coupling or phonons, as the bare bands' conductivity masses, averaged over each edge's carriers at 300 K", "program": "The DFT code and BoltzTraP2 26.3.1", "known_error": "In our tests against HSE06 with spin–orbit coupling, r²SCAN's mean masses were 8% off for the electrons of 12 semiconductors and 13% off for the holes of nine, which were mostly too light."}, "notes": ["A carrier's mass is the harmonic mean over directions.", "The distance to the next band is the least at one k-point, among the states within 0.1 eV of the edge.", "Spin–orbit coupling on its heavy atoms can change the masses markedly.", "Coordinates of k are in the reciprocal axes of the conventional cell."], "caution": "The crystal's structure or ground state is in some doubt; see the notes after the results.", "structure": {"cell": {"a": 6.044, "b": 6.057, "c": 9.244, "alpha": 96.78, "beta": 110.47, "gamma": 92.47}, "sites": [["Ca", "1a", 0, 0, 0], ["Sn", "1a", 0.1033, 0.4103, 0.3163], ["Sn", "1a", 0.3164, 0.9596, 0.6809], ["Sn", "1a", 0.628, 0.8742, 0.2767], ["Sn", "1a", 0.7491, 0.5064, 0.6634], ["Se", "1a", 0.1097, 0.86, 0.3183], ["Se", "1a", 0.3076, 0.4304, 0.6344], ["Se", "1a", 0.5123, 0.0614, 0.0078], ["Se", "1a", 0.6843, 0.3467, 0.3747], ["Se", "1a", 0.7865, 0.932, 0.6579], ["Se", "1a", 1.0043, 0.488, 0.9379]], "relaxed_in": "r²SCAN+rVV10", "starting_structure": "a calculated one from the Alexandria database"}, "values": {"electron_mass_mₑ": 0.67, "electron_masses_by_direction_mₑ": {"at 15° from the normal to the ab plane": 0.26, "at 15° from b": 2.7, "at 6° from a": 3.5}, "electron_density_of_states_mass_mₑ": 2.3, "effective_density_of_conduction_states_at_300_K_per_cm3": 8.5e+19, "conduction_bottom_at": "near k = (−0.09, 0.06, 0.3)", "distance_to_the_next_conduction_band_eV": 0.85, "hole_mass_mₑ": 0.46, "hole_masses_by_direction_mₑ": {"at 11° from a": 0.22, "at 9° from b": 0.78, "at 9° from the normal to the ab plane": 1.8}, "hole_density_of_states_mass_mₑ": 0.94, "effective_density_of_valence_states_at_300_K_per_cm3": 2.3e+19, "valence_top_at": "near k = (−0.5, 0.43, 0.07)", "distance_to_the_next_valence_band_eV": 0.24}, "ground_state": {"method": "r²SCAN+rVV10", "program": "dft", "energy_above_hull_meV_per_atom": 118, "magnetic_order": "none"}, "notes_on_the_results": {"notes": ["The remaining notes are on the crystal's structure and ground state.", "At its size, the gap in r²SCAN+rVV10 is typically 20 to 40% too narrow, by our tests, and can be under half the real one."]}, "run_times": {"this_property": ["r²SCAN+rVV10 single point with band energies, 6 runs (11 atoms, 75 k-points): from 8 s (bands at 2 k-points) to 43 s (bands at 270 k-points) on 16 vCPUs (AMD EPYC), summing to 3.0 min.", "BoltzTraP2, band interpolation and Boltzmann transport (11 atoms, 3 bands, 613 irreducible k-points): 7 s on 4 vCPUs (Intel Xeon).", "Together these used 49 vCPU-minutes."]}}